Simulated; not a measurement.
{"series": "Re through openings in monolayer 1T-PtSe₂", "what_changes": "the opening", "about": "These values are gathered from the members' own records, and the series may have further members that aren't given here. A pair of members is compared in the methods that have both. The methods disagree on it if two put it in opposite orders, each by more than any stated margin, and it's otherwise too close to tell if one is within that margin. Signs are counted likewise. A percentage is null where the mean size is within the margin. Agreement between methods doesn't show that they're right.", "quantities": [{"quantity": "the barrier for one neutral atom to pass through, from where it lands on the upper face (0 where it falls into the opening; a low one can hide a deep trap, as it leaves out the energy to get away), in eV"}, {"quantity": "the atom's binding energy in the deepest minimum that was found at the opening with the sheet's atoms in their places, from the free atom (positive where it binds), in eV", "methods_and_checks": ["Plane-wave PAW DFT in our DFT code, on a neutral, free-standing sheet. r²SCAN+rVV10 (in TaS₂ and NbS₂, rev-vdW-DF2) relaxed the minima and paths, which the learned potential PET-MAD-S 1.6 proposed, and the other functionals are single points at its structures. The barriers are unchecked, as we found no measured one for a metal's passage through a known opening. Against related measurements, mostly on supported sheets or bulk crystals, r²SCAN+rVV10 missed two of our marks. Taking a top under the free atom's energy plus 0.3 eV as passable, it gave 4 of 5 reported outcomes (3 of them inferred with DFT's help), but not the only one that was blocked, Au at bilayer silica. For K on graphene it gave a binding 46% (0.46 eV) stronger, and a height just over 7% lower, than those on graphite, against marks of 25% and 7%. It met our marks on 6 bond lengths in graphene's holes (1.2% off on average; 4 are EXAFS fits of N-doped carbon powders) and on adatoms' sites and magnetism (5 of 6 right, but not Co's site). The search can miss a lower path or minimum. A second one, with other random starts and twice the effort, moved 5 of 58 random cases' barriers by over 0.1 eV: one down by 0.4 eV (53%), and four up by 8 to 14%. Another learned potential led DFT to a barrier over 0.1 eV lower in 2 of 27 (by 4 to 5%), and to such a deeper minimum in 1 of 28 (by 7% of its binding). Cells about twice as large moved 10 barriers by 0.05 eV on average (1.5% of their mean, but 45% of the smallest), and their binding energies by up to 7%, though the cases that depend most on the k-mesh weren't among them. In 4 cases VASP, on the same structures, differed by up to 0.02 eV in the barrier (at most 8%) and up to 0.13 eV in the binding energy (29% of that one)."], "members": [{"member": "no defect", "note": "In its deepest minimum the guest has taken the site of one Pt, which it has pushed 2.0 Å away. That minimum still counts, as that atom keeps at least half of its bonds.", "r²SCAN+rVV10": 4.56, "HSE06+rVV10": 4.14, "rev-vdW-DF2": 4.64, "RPBE": 3.8}, {"member": "one Pt vacancy", "note": "The finer k-mesh moved r²SCAN+rVV10's binding energy from 9.70 to 10.12 eV, so it probably depends on the cell's size too.", "r²SCAN+rVV10": 10.12, "HSE06+rVV10": 10.18, "rev-vdW-DF2": 9.28, "RPBE": 8.42}, {"member": "one Se vacancy in the upper face", "note": "In r²SCAN+rVV10 a minimum with an atom of the sheet out of its place lies 1.29 eV deeper.", "r²SCAN+rVV10": 5.48, "HSE06+rVV10": 5.28, "rev-vdW-DF2": 5.04, "RPBE": 4.04}, {"member": "two Se vacancies, one in each face and as close as they can be", "note": "In r²SCAN+rVV10 a minimum with an atom of the sheet out of its place lies 1.21 eV deeper. The finer k-mesh moved r²SCAN+rVV10's barrier from 1.17 to 0.94 eV, so it probably depends on the cell's size too.", "r²SCAN+rVV10": 5.62, "HSE06+rVV10": 5.38, "rev-vdW-DF2": 5.16, "RPBE": 4.15}], "agreement": {"margin": 0.1, "all methods": {"on_each_member's_sign": {"agree": 4, "disagree": 0}, "on_each_pair's_order": {"agree": 5, "disagree": 0, "too_close_to_tell": 1}}, "HSE06+rVV10 against r²SCAN+rVV10": {"on_each_member's_sign": {"agree": 4, "disagree": 0}, "on_each_pair's_order": {"agree": 5, "disagree": 0, "too_close_to_tell": 1}, "mean_difference": -0.2, "mean_absolute_difference_as_percent_of_the_mean_size": 3.6, "mean_absolute_difference_in_changes_between_members_as_percent_of_their_mean_size": 8.8}, "rev-vdW-DF2 against r²SCAN+rVV10": {"on_each_member's_sign": {"agree": 4, "disagree": 0}, "on_each_pair's_order": {"agree": 6, "disagree": 0}, "mean_difference": -0.415, "mean_absolute_difference_as_percent_of_the_mean_size": 7.1, "mean_absolute_difference_in_changes_between_members_as_percent_of_their_mean_size": 16.5}, "RPBE against r²SCAN+rVV10": {"on_each_member's_sign": {"agree": 4, "disagree": 0}, "on_each_pair's_order": {"agree": 6, "disagree": 0}, "mean_difference": -1.34, "mean_absolute_difference_as_percent_of_the_mean_size": 20.8, "mean_absolute_difference_in_changes_between_members_as_percent_of_their_mean_size": 16.9}}}]}